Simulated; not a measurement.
{"formula": "Sc5Ni4Ge4Si2", "space_group": "Immm", "property": "plasma frequency and Fermi velocity", "method": {"name": "r²SCAN", "program": "The DFT code and BoltzTraP2 26.3.1", "known_error": "In our tests on 28 metals, its plasma frequencies missed the measured ones by 13% in the median and were mostly too high, most of all in the magnets Fe and FeSn, at 1.7 and 2.6 times the measured."}, "notes": ["BoltzTraP2 interpolated the bands from 1031 irreducible k-points. The sums over the Fermi surface are at 300 K, without spin–orbit coupling. The plasma frequency is Drude's, unscreened. All electrons are taken to have one mean free path λ, which isn't calculated. Correlations that make electrons heavier are left out."], "values": {"plasma_frequency_eV": 2.01, "rms_fermi_velocity_1e5_m_per_s": 2.77, "resistivity_times_mean_free_path_1e-16_ohm_m2": 38.5, "lowest_plasma_frequency_eV": 1.51, "highest_plasma_frequency_eV": 2.6, "resistivity_times_mean_free_path_along_best_axis_1e-16_ohm_m2": 25.5, "resistivity_times_mean_free_path_along_worst_axis_1e-16_ohm_m2": 60.0}, "structure": {"cell": {"a": 3.942, "b": 9.197, "c": 13.11}, "sites": [["Sc", "2a", 0, 0, 0], ["Sc", "4h", 0, 0.1686, 0.5], ["Sc", "4i", 0, 0, 0.2729], ["Ni", "8l", 0, 0.2745, 0.1703], ["Ge", "8l", 0, 0.3632, 0.3488], ["Si", "4j", 0.5, 0, 0.409]], "relaxed_in": "r²SCAN", "starting_structure": "a calculated one, made by putting other elements into a structure from the Materials Project or the Crystallography Open Database and relaxing it with the learned potential PET-OMat"}, "ground_state": {"method": "r²SCAN", "program": "dft", "energy_above_hull_meV_per_atom": 49, "magnetic_order": "none"}, "notes_on_the_results": {"notes": ["The plasma frequency is 2.60 eV along a, 1.75 along b and 1.51 along c, with a root mean square of 2.01. On their own k-mesh, these sums have 0.32 states per eV and atom at the Fermi level.", "The resistivity times λ is 25.5 × 10⁻¹⁶ Ω m² along a, 45.4 along b and 60.0 along c, with a harmonic mean of 38.5."]}, "run_times": {"this_property": ["r²SCAN single point with band energies, 7 runs (15 atoms, 216 k-points): from 11 s (bands at 66 k-points) to 45 s (bands at 1,031 k-points) on 16 vCPUs (AMD EPYC), summing to 3.7 min.", "BoltzTraP2, band interpolation and Boltzmann transport, 4 runs (15 atoms, 7 bands): from 3 s (66 irreducible k-points) to 8 s (1,031 irreducible k-points) on 4 vCPUs (AMD EPYC), summing to 19 s.", "Together these used 60 vCPU-minutes."]}}